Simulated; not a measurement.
{"formula": "Ti2AuC", "space_group": "R-3m", "property": "Bader charges", "method": {"name": "r²SCAN, with Bader's analysis of the density", "program": "our DFT code", "known_error": "In our tests on over 100 crystals, our DFT code's and VASP's mean charges of an element differed by 0.01 e in the median, and by about 0.3 e at most, in perchlorates, where our DFT code's match a calculation with all the electrons."}, "notes": ["A Bader charge is not an oxidation state: in a salt it's usually smaller, and in an alloy it also counts how the atoms share the space.", "Our own script averages the atoms' charges, and gives any maximum of the density on a bond between two like atoms of a non-metal or metalloid to those atoms.", "Electrons between the atoms, as in an electride, count as an atom's unless the density has a maximum there.", "The values leave out spin–orbit coupling."], "caution": "The crystal's structure or ground state is in some doubt; see the notes after the results.", "structure": {"cell": {"a": 3.069, "c": 20.424}, "sites": [["Ti", "6c", 0, 0, 0.2238], ["Au", "3a", 0, 0, 0], ["C", "3b", 0, 0, 0.5]], "relaxed_in": "r²SCAN", "starting_structure": "a calculated one from the Alexandria database"}, "values": {"mean_charges_e": {"Ti": 1.59, "Au": -1.14, "C": -2.04}, "mean_basin_volumes_Å3": {"Ti": 9.4, "Au": 23.7, "C": 13.1}}, "ground_state": {"method": "r²SCAN", "program": "our DFT code", "energy_above_hull_meV_per_atom": 31, "magnetic_order": "none"}, "notes_on_the_results": {"notes": ["The remaining notes are on the crystal's structure and ground state.", "Another structure of this formula, one from OQMD in space group Cmcm, lies 31 meV per atom below the crystal."]}, "run_times": {"this_property": ["Our DFT code, r²SCAN single point with Bader charges (4 atoms, 4,624 k-points): 24 s on 4 vCPUs (AMD EPYC)."]}}